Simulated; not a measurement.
{"formula": "Ag2SbAsSe4", "space_group": "Imma", "property": "Bader charges", "method": {"name": "r²SCAN, with Bader's analysis of the density", "program": "our DFT code", "known_error": "In our tests on over 100 crystals, our DFT code's and VASP's mean charges of an element differed by 0.01 e in the median, and by about 0.3 e at most, in perchlorates, where our DFT code's match a calculation with all the electrons."}, "notes": ["Sites are numbered by element in the order of the structure's list, and are given only where an element's atoms differ by 0.05 e or more.", "A Bader charge is not an oxidation state: in a salt it's usually smaller, and in an alloy it also counts how the atoms share the space.", "Our own script averages the atoms' charges, and gives any maximum of the density on a bond between two like atoms of a non-metal or metalloid to those atoms.", "Electrons between the atoms, as in an electride, count as an atom's unless the density has a maximum there.", "The values leave out spin–orbit coupling.", "The remaining notes are on the crystal's structure and ground state.", "r²SCAN puts Cu's and Ag's filled d levels too high, so such a compound's gap is typically 0.6 to 1.1 eV too narrow, and can close."], "structure": {"cell": {"a": 7.935, "b": 8.087, "c": 11.296}, "sites": [["Ag", "4a", 0, 0, 0], ["Ag", "4c", 0.25, 0.25, 0.25], ["Sb", "4b", 0, 0, 0.5], ["As", "4d", 0.25, 0.25, 0.75], ["Se", "8h", 0, 0.0113, 0.7529], ["Se", "8i", 0.2449, 0.25, 0.9953]], "relaxed_in": "r²SCAN", "starting_structure": "a calculated one from the Alexandria database"}, "values": {"mean_charges_e": {"Ag": 0.4, "Sb": 1.0, "As": 0.6, "Se": -0.6}, "charges_of_unlike_sites_e": {"Se1": -0.57, "Se2": -0.63}, "mean_basin_volumes_Å3": {"Ag": 19.4, "Sb": 21.6, "As": 18.6, "Se": 25.5}}, "ground_state": {"method": "r²SCAN", "program": "our DFT code", "energy_above_hull_meV_per_atom": 61, "magnetic_order": "none"}, "run_times": {"this_property": ["Our DFT code, r²SCAN single point with Bader charges (16 atoms, 288 k-points): 23 s on 16 vCPUs (AMD EPYC)."]}}